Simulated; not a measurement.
{"formula": "Fe2Ni6Cu", "space_group": "C2/m", "property": "electric field gradients and quadrupole couplings", "method": {"name": "r²SCAN", "program": "our DFT code", "known_error": "In our tests on 74 crystals, none a known magnet or with a U, 83 quadrupole couplings lay typically 10% from the measured ones, but small ones can be far off, and in four salts with nearly degenerate d orbitals Fe's Mössbauer splittings were mostly 1.6 to 3 times too large."}, "notes": ["The gradients are for atoms at rest. Vzz is the tensor's principal value of largest size. A coupling is the size of eQVzz/h, for the isotope's tabulated quadrupole moment Q (Stone, IAEA, INDC(NDS)-0833, 2021). A site's number counts its element's sites in the structure's order.", "The gradients are those of the magnetic state, whose order, uneven filling of the orbitals or slight distortion can give a site a gradient or an asymmetry that the structure's symmetry forbids. Where it makes a site's atoms differ, the largest is given. An NQR line leaves out the hyperfine field of that order, which would split it.", "The remaining notes are on the crystal's structure and ground state.", "r²SCAN puts the magnetic metals Cr, Fe and Co too low in energy beside many of their compounds, so one that has been made can seem unstable, most of all where that element is among its competing phases.", "r²SCAN can give a metal moments that are too large, or that the real one lacks, and can choose the wrong order."], "caution": "Some of these results are doubtful; see the notes after them.", "structure": {"cell": {"a": 7.775, "b": 3.554, "c": 7.429, "beta": 107.12}, "sites": [["Fe", "4i", 0.3277, 0, 0.7752], ["Ni", "4i", 0.0028, 0, 0.3366], ["Ni", "4i", 0.3351, 0, 0.4468], ["Ni", "4i", 0.3356, 0, 0.1127], ["Cu", "2a", 0, 0, 0]], "relaxed_in": "r²SCAN", "starting_structure": "a calculated one from the Alexandria database"}, "values": {"sites": {"Fe": {"Vzz_1e21_V_per_m2": -0.77, "asymmetry": 0.5}, "Ni1": {"Vzz_1e21_V_per_m2": 1.12, "asymmetry": 0.71, "isotope": "61Ni", "quadrupole_coupling_size_MHz": 4.39, "highest_NQR_line_MHz": 2.37}, "Ni2": {"Vzz_1e21_V_per_m2": -1.68, "asymmetry": 0.08, "isotope": "61Ni", "quadrupole_coupling_size_MHz": 6.6, "highest_NQR_line_MHz": 3.3}, "Ni3": {"Vzz_1e21_V_per_m2": -1.34, "asymmetry": 0.24, "isotope": "61Ni", "quadrupole_coupling_size_MHz": 5.23, "highest_NQR_line_MHz": 2.64}, "Cu": {"Vzz_1e21_V_per_m2": -1.15, "asymmetry": 0.48, "Vzz_axis": "at 46° to its shortest bond (to Ni)", "isotope": "63Cu", "quadrupole_coupling_size_MHz": 6.13, "highest_NQR_line_MHz": 3.18}}}, "ground_state": {"method": "r²SCAN", "program": "our DFT code", "energy_above_hull_meV_per_atom": 60, "magnetic_order": "ferromagnetic"}, "notes_on_the_results": {"notes": ["By Löwdin's projections, Cu's d orbitals hold 9.73 electrons, and dxy + dx²−y² − (dxz + dyz)/2 − dz² is −0.01, with z along the axis of Vzz. These counts move charge from anions to cations, so they compare only between sites with like neighbours, and to about 0.03 electron. A positive imbalance makes Vzz more positive, but uneven p orbitals, which aren't counted, often outweigh it.", "The gradient at Ni1, Ni2 and Ni3 is less sure than the known error says. In our repeats of gradients over 0.3 × 10²¹ V/m² that passed our other checks, our DFT code's and VASP's sizes differed by over a quarter at 17 of 48 sites of Ni and 12 of 44 of Ir, against 4% of all others.", "At Fe, Ni1, Ni2 and Ni3, a coarser mesh of k-points may change the gradient by up to a quarter, or by 0.04 × 10²¹ V/m² where it is small."]}, "run_times": {"this_property": ["Our DFT code, r²SCAN single point with electric field gradients, 2 runs (9 atoms, spin-polarised): 2.1 min (1,944 k-points) and 4.2 min (4,608 k-points) on 16 vCPUs (AMD EPYC).", "Our DFT code, r²SCAN single point (9 atoms, 960 k-points, spin-polarised): 90 s on 16 vCPUs (AMD EPYC).", "Together these used 2.1 vCPU-hours."]}}